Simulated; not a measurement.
{"material": "amorphous Dy₀.₇Hf₀.₃O₁.₆₅ on GaN", "family": "amorphous insulators on GaN and silicon carbide", "design": {"channel": "GaN", "host": "Dy", "guest": "Hf", "share": 0.3, "nitrogen": 0}, "what": "one cell of amorphous Dy₀.₇Hf₀.₃O₁.₆₅", "formula": "Dy26Hf11O61", "method": "Quenched from the melt with the learned potential PET-MAD, which also gave the vibrations, and relaxed with its cell in r²SCAN (our DFT code). The gap with vibrations is from one snapshot, so its difference from the gap at rest is noisy. A gap is at Γ. It passes over one filled level for every 20 anions, and up to as many empty ones that are spread over fewer than ten atoms. The optical permittivity is from r²SCAN in VASP.", "check_against_measurements": {"summary": "Barriers for holes were compared with 18 photoemission values from three groups, mostly of simple oxides on GaN. A change of insulator within one group's values was 0.63 eV off, against 1.03 eV for predicting no change, but among the metal oxides alone it was hardly better than predicting no change. Barriers for electrons failed the same check (1.6 eV off, no better than no change), and oxynitrides, the interface's own dipole and the other properties are unchecked.", "properties": {"barrier for holes": {"bar": "missed, with an error in a change of 0.63 eV, where 0.5 was allowed and predicting no change gives 1.03", "least_change_taken_as_resolved": "0.65 eV"}}, "failed": {"barrier for electrons": "an error in a change of 1.63 eV, against a bar of 0.50 and 1.60 for predicting no change"}}, "known_limit": "Against 12 measured cases on GaN and SiC, ten of this method's conduction edges were within about 0.8 eV, as often high as low. MgO's was about 3 eV too low, and that of an oxide of Al and Ti 1.5 eV too high. So a change in the barrier for electrons between insulators was no better than predicting none. Where our DFT code holds a lanthanide's 4f shell in the core, it uses pslibrary's PAW files with an added f projector. That projector was set by agreement with VASP, so a repeat in VASP isn't wholly independent.", "caveats": ["The learned potential treated Dy as Y. DFT has Dy with its 4f shell in the core, so the edges leave out any 4f levels.", "By our own rule, a cell is partly crystallised if its cations' strongest Bragg peak is over half a perfect crystal's. Glassy ones have 0.15 to 0.4 of it, and some lie between.", "The hybrid's gaps of these glasses can miss those of real films by about 2 eV either way. Silica's is 9.9 eV against a measured 8.9 (Afanas'ev and Stesmans, 2000), and MgO's barriers on GaN are 2.3 eV for holes and 0.1 for electrons, against a measured 1.2 and 2.8 (Supardan and colleagues, 2019)."], "quench_ps": 14.4, "partly_crystallised": false, "density_g_cm3": 8.403, "optical_permittivity_zz": 3.821, "gap_ev": {"r2scan": 4.393, "hse06": 5.388, "dielectric_dependent_pbe0": 6.235, "dielectric_dependent_pbe0_with_vibrations": 6.035}, "cations": {"Dy": {"anions_around": 6.462, "median_bond_angstrom": 2.279}, "Hf": {"anions_around": 6.091, "median_bond_angstrom": 2.107}}, "largest_force_left_ev_angstrom": 0.033, "structure_from_learned_potential": {"lattice_angstrom": [[11.292, 0.0, 0.0], [0.0, 11.292, 0.0], [0.0, 0.0, 11.292]], "sites_fractional": [["O", 0.0513, 0.0655, 0.0734], ["Dy", 0.2284, 0.4494, 0.3684], ["Dy", 0.2742, 0.2935, 0.07], ["Dy", 0.9848, 0.5063, 0.2104], ["O", 0.8643, 0.6449, 0.5635], ["O", 0.2053, 0.2956, 0.2503], ["Hf", 0.4187, 0.7838, 0.8632], ["Dy", 0.9126, 0.9216, 0.1391], ["Dy", 0.3618, 0.1248, 0.5436], ["Hf", 0.5943, 0.8507, 0.6252], ["O", 0.7562, 0.5116, 0.8028], ["O", 0.2442, 0.7633, 0.7882], ["Dy", 0.1607, 0.1013, 0.2866], ["Dy", 0.4258, 0.3778, 0.633], ["O", 0.7632, 0.8273, 0.2542], ["O", 0.9419, 0.6467, 0.3323], ["O", 0.5432, 0.8526, 0.0111], ["O", 0.8386, 0.0646, 0.2459], ["Dy", 0.4279, 0.8856, 0.3656], ["O", 0.2984, 0.2481, 0.8806], ["Dy", 0.5723, 0.2752, 0.8955], ["Dy", 0.1041, 0.7568, 0.38], ["O", 0.0437, 0.1473, 0.4253], ["O", 0.6451, 0.2927, 0.2538], ["O", 0.1648, 0.5997, 0.2382], ["Hf", 0.9785, 0.5163, 0.5386], ["O", 0.7005, 0.7405, 0.7359], ["O", 0.1577, 0.0119, 0.8825], ["O", 0.4789, 0.1767, 0.7215], ["Dy", 0.1668, 0.346, 0.7726], ["O", 0.769, 0.8678, 0.5076], ["O", 0.0879, 0.9114, 0.2489], ["Hf", 0.6457, 0.7669, 0.1328], ["O", 0.7621, 0.1721, 0.4609], ["O", 0.7198, 0.2294, 0.7723], ["O", 0.9989, 0.2454, 0.8353], ["Dy", 0.6771, 0.9618, 0.8978], ["O", 0.4485, 0.3739, 0.0401], ["O", 0.26, 0.2781, 0.6081], ["O", 0.1328, 0.5929, 0.4986], ["Hf", 0.4487, 0.9906, 0.0975], ["Dy", 0.2751, 0.6491, 0.6162], ["O", 0.3939, 0.5165, 0.2514], ["O", 0.3136, 0.6703, 0.0115], ["O", 0.5015, 0.7205, 0.2318], ["Dy", 0.1099, 0.6449, 0.9339], ["O", 0.8299, 0.066, 0.9816], ["O", 0.5012, 0.9164, 0.7797], ["Dy", 0.3563, 0.0747, 0.8322], ["O", 0.6991, 0.3434, 0.0191], ["O", 0.0862, 0.8233, 0.5773], ["Hf", 0.9884, 0.0842, 0.8968], ["O", 0.0313, 0.4099, 0.3996], ["O", 0.517, 0.4309, 0.7951], ["O", 0.9738, 0.9725, 0.7562], ["O", 0.1907, 0.4478, 0.9649], ["O", 0.5173, 0.2586, 0.5057], ["O", 0.7139, 0.9702, 0.7085], ["Dy", 0.7784, 0.2147, 0.1345], ["O", 0.3399, 0.9201, 0.9591], ["O", 0.5886, 0.5023, 0.5735], ["O", 0.3091, 0.7314, 0.3904], ["O", 0.97, 0.7153, 0.8151], ["O", 0.5699, 0.7678, 0.4615], ["Dy", 0.6463, 0.1351, 0.6258], ["Dy", 0.8211, 0.6479, 0.9285], ["Dy", 0.8782, 0.8157, 0.6674], ["Hf", 0.1417, 0.9024, 0.7253], ["O", 0.9606, 0.5704, 0.0322], ["Dy", 0.713, 0.9958, 0.3682], ["Hf", 0.3257, 0.6751, 0.1905], ["O", 0.9002, 0.3222, 0.2353], ["Dy", 0.7669, 0.6955, 0.4047], ["O", 0.8499, 0.3726, 0.5396], ["Dy", 0.6639, 0.357, 0.4343], ["O", 0.5553, 0.9742, 0.2384], ["Dy", 0.5943, 0.448, 0.1532], ["O", 0.2706, 0.0028, 0.6682], ["O", 0.4643, 0.7143, 0.6732], ["Dy", 0.4916, 0.6004, 0.41], ["O", 0.519, 0.6406, 0.8868], ["O", 0.2864, 0.5042, 0.7409], ["O", 0.3554, 0.5045, 0.5037], ["O", 0.3075, 0.0354, 0.3869], ["O", 0.6603, 0.5325, 0.3378], ["O", 0.6931, 0.609, 0.0859], ["Hf", 0.6077, 0.5802, 0.7342], ["O", 0.7774, 0.8276, 0.0093], ["O", 0.3226, 0.8657, 0.1785], ["O", 0.5352, 0.0928, 0.9759], ["Dy", 0.8556, 0.3578, 0.75], ["Hf", 0.1839, 0.9374, 0.06], ["Dy", 0.3764, 0.5038, 0.9153], ["O", 0.0208, 0.4559, 0.6963], ["O", 0.0723, 0.8116, 0.029], ["O", 0.2999, 0.095, 0.1131], ["O", 0.5337, 0.9936, 0.5213], ["Hf", 0.9214, 0.2578, 0.4025]]}, "structure_after_r2scan": {"lattice_angstrom": [[11.262, -0.241, 0.135], [-0.241, 11.261, -0.079], [0.135, -0.079, 11.171]], "sites_fractional": [["O", 0.0331, 0.0343, 0.0785], ["Dy", 0.2155, 0.452, 0.3655], ["Dy", 0.283, 0.2944, 0.0806], ["Dy", 0.9748, 0.5193, 0.1929], ["O", 0.8801, 0.6539, 0.5467], ["O", 0.2048, 0.2881, 0.26], ["Hf", 0.4201, 0.7801, 0.8622], ["Dy", 0.9165, 0.8901, 0.1699], ["Dy", 0.3698, 0.115, 0.5552], ["Hf", 0.5945, 0.8565, 0.6223], ["O", 0.766, 0.5313, 0.7979], ["O", 0.2459, 0.7547, 0.7866], ["Dy", 0.1623, 0.0968, 0.3028], ["Dy", 0.4245, 0.3795, 0.6309], ["O", 0.7404, 0.8265, 0.2556], ["O", 0.9315, 0.6875, 0.2875], ["O", 0.5427, 0.8554, 0.0092], ["O", 0.8381, 0.0555, 0.241], ["Dy", 0.4227, 0.882, 0.3673], ["O", 0.309, 0.2504, 0.8865], ["Dy", 0.5715, 0.2734, 0.8892], ["Dy", 0.098, 0.7509, 0.3894], ["O", 0.0347, 0.1605, 0.4286], ["O", 0.6399, 0.2914, 0.2425], ["O", 0.1533, 0.5965, 0.2376], ["Hf", 0.9658, 0.5057, 0.5609], ["O", 0.7083, 0.7534, 0.7337], ["O", 0.1546, 0.9999, 0.8912], ["O", 0.4905, 0.1714, 0.7286], ["Dy", 0.1674, 0.3366, 0.7826], ["O", 0.7653, 0.8684, 0.4998], ["O", 0.0949, 0.907, 0.2587], ["Hf", 0.6431, 0.7637, 0.1213], ["O", 0.7555, 0.1774, 0.4455], ["O", 0.7294, 0.2593, 0.7703], ["O", 0.0126, 0.2441, 0.8752], ["Dy", 0.6775, 0.9655, 0.8929], ["O", 0.4627, 0.3741, 0.0391], ["O", 0.2644, 0.2636, 0.6247], ["O", 0.1234, 0.5896, 0.5126], ["Hf", 0.4452, 0.9898, 0.0987], ["Dy", 0.2784, 0.644, 0.6149], ["O", 0.3766, 0.513, 0.2438], ["O", 0.3163, 0.6662, 0.0047], ["O", 0.4973, 0.7131, 0.222], ["Dy", 0.1249, 0.6298, 0.9184], ["O", 0.8142, 0.0914, 0.9645], ["O", 0.5048, 0.9182, 0.7805], ["Dy", 0.3541, 0.07, 0.8386], ["O", 0.722, 0.3465, 0.0071], ["O", 0.0787, 0.8374, 0.5723], ["Hf", 0.9842, 0.077, 0.9089], ["O", 0.0176, 0.4279, 0.3924], ["O", 0.5227, 0.4327, 0.7907], ["O", 0.972, 0.9774, 0.7582], ["O", 0.1975, 0.4423, 0.9788], ["O", 0.5173, 0.2586, 0.5109], ["O", 0.7178, 0.9843, 0.6995], ["Dy", 0.7733, 0.2025, 0.1326], ["O", 0.3379, 0.9136, 0.9616], ["O", 0.589, 0.5133, 0.5643], ["O", 0.3046, 0.7212, 0.3933], ["O", 0.9967, 0.7381, 0.8016], ["O", 0.5629, 0.7678, 0.457], ["Dy", 0.6619, 0.1522, 0.6274], ["Dy", 0.8394, 0.6726, 0.9138], ["Dy", 0.8803, 0.835, 0.649], ["Hf", 0.1324, 0.8885, 0.737], ["O", 0.9547, 0.5438, 0.9948], ["Dy", 0.7018, 0.9962, 0.3669], ["Hf", 0.3176, 0.6711, 0.186], ["O", 0.8998, 0.3257, 0.2174], ["Dy", 0.7639, 0.6934, 0.3984], ["O", 0.8351, 0.3832, 0.5145], ["Dy", 0.6598, 0.3603, 0.4263], ["O", 0.5474, 0.9807, 0.2406], ["Dy", 0.6124, 0.4485, 0.1409], ["O", 0.2746, 0.9883, 0.6782], ["O", 0.4684, 0.7129, 0.677], ["Dy", 0.4867, 0.5971, 0.3989], ["O", 0.5265, 0.6434, 0.8884], ["O", 0.2837, 0.5038, 0.7486], ["O", 0.3502, 0.4972, 0.5016], ["O", 0.3056, 0.0289, 0.3976], ["O", 0.6576, 0.5335, 0.3242], ["O", 0.7111, 0.6139, 0.0754], ["Hf", 0.6157, 0.5847, 0.7314], ["O", 0.7851, 0.8405, 0.009], ["O", 0.3222, 0.8592, 0.1828], ["O", 0.536, 0.0946, 0.9783], ["Dy", 0.8611, 0.3733, 0.8554], ["Hf", 0.1784, 0.9257, 0.0665], ["Dy", 0.3846, 0.4986, 0.9174], ["O", 0.0102, 0.4445, 0.7202], ["O", 0.0809, 0.7799, 0.0408], ["O", 0.2935, 0.0896, 0.1167], ["O", 0.537, 0.9949, 0.5204], ["Hf", 0.9167, 0.2666, 0.3889]]}, "run_times": ["r²SCAN and HSE06 on the channel's crystal in our DFT code (4 atoms): 11 s on 16 vCPUs (Intel Xeon).", "melt, quench and vibrations of the glass with PET-MAD, 6 runs (98 atoms): 1,525 to 2,389 s each on 4 vCPUs (AMD EPYC).", "r²SCAN relaxation of the glass in our DFT code, 6 runs (98 atoms): 122 to 829 s each on 16 vCPUs (AMD EPYC).", "levels of the glass in our DFT code, once with HSE06 and twice with dielectric-dependent PBE0, 6 runs (98 atoms): 315 to 816 s each on 16 vCPUs (AMD EPYC, Intel Xeon).", "melt and quench of the insulator on the channel with PET-MAD, 10 runs (283 atoms): 979 to 1,652 s each on 16 vCPUs (AMD EPYC, Intel Xeon).", "r²SCAN relaxation of the stack in our DFT code, 10 runs (373 atoms): 483 to 778 s each on 16 vCPUs (Intel Xeon)."]}